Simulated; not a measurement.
{"formula": "Rb3Ce2CdS6", "space_group": "C2/m", "property": "Bader charges", "method": {"name": "r²SCAN+rVV10, with Bader's analysis of the density", "program": "our DFT code", "known_error": "In our tests on over 100 crystals, our DFT code's and VASP's mean charges of an element differed by 0.01 e in the median, and by about 0.3 e at most, in perchlorates, where our DFT code's match a calculation with all the electrons."}, "notes": ["A Bader charge is not an oxidation state: in a salt it's usually smaller, and in an alloy it also counts how the atoms share the space.", "Our own script averages the atoms' charges, and gives any maximum of the density on a bond between two like atoms of a non-metal or metalloid to those atoms.", "Electrons between the atoms, as in an electride, count as an atom's unless the density has a maximum there.", "The remaining notes are on the crystal's structure and ground state.", "r²SCAN leaves the 4f electron of trivalent Ce at the Fermi level, which can make an insulator a metal. A partly filled 4f shell has several states in r²SCAN, and a calculation can end in one that is up to 0.1 eV per atom above the lowest.", "r²SCAN+rVV10 can give a metal moments that are too large, or that the real one lacks, and can choose the wrong order."], "caution": "The crystal's structure or ground state is in some doubt; see the notes after the results.", "values": {"mean_charges_e": {"Rb": 0.8, "Ce": 1.97, "Cd": 1.02, "S": -1.22}, "mean_basin_volumes_Å3": {"Rb": 27.5, "Ce": 19.3, "Cd": 18.1, "S": 32.3}}, "structure": {"cell": {"a": 7.117, "b": 12.309, "c": 7.962, "beta": 107.22}, "sites": [["Rb", "2a", 0, 0, 0], ["Rb", "4g", 0, 0.3369, 0], ["Ce", "4h", 0, 0.1672, 0.5], ["Cd", "2d", 0, 0.5, 0.5], ["S", "4i", 0.2303, 0, 0.6946], ["S", "8j", 0.233, 0.332, 0.6966]], "relaxed_in": "r²SCAN+rVV10", "starting_structure": "a calculated one from the Alexandria database"}, "ground_state": {"method": "r²SCAN+rVV10", "program": "our DFT code", "energy_above_hull_meV_per_atom": 13, "magnetic_order": "antiferromagnetic", "kind_of_order_is_decided_in_this_method": false}, "notes_on_the_results": {"notes": ["The remaining notes are on the crystal's structure and ground state.", "The magnetic order is undecided, since the states that were compared may fill their orbitals differently.", "The ground state's Fermi level lies less than 0.1 eV above a gap of about 1.2 eV, with 2 electrons between them for every 24 atoms, and less than 0.1 eV below a gap of about 0.6 eV, with 2 holes between them for every 24 atoms."]}, "run_times": {"this_property": ["Our DFT code, r²SCAN+rVV10 single point with Bader charges (24 atoms, 140 k-points, spin-polarised): 9.8 min on 16 vCPUs (Intel Xeon)."]}}